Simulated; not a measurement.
{"formula": "Ca2Mg5Si8O22(OH)2", "space_group": "C2/m", "property": "relaxed structure and ground state", "method": {"name": "PBE", "program": "dft", "in_general": "The crystal is relaxed with density functional theory in a plane-wave PAW code, using PBE, a GGA functional, with spin. DFT starts from a learned potential's guess (PET-MAD or PET-OMat) where that lies near the starting structure, and from the starting structure too where the guess goes far. A few collinear magnetic orders are tried wherever a moment survives, and the relaxation keeps the starting symmetry unless such an order lowers it. All this is at 0 K, for perfectly ordered crystals, without zero-point energy, spin–orbit coupling, a Hubbard U or long-range dispersion forces."}, "values": {"volume_Å3_per_atom": 11.52, "density_g_per_cm3": 2.86, "formation_energy_eV_per_atom": -2.738, "band_gap_eV": 4.89, "least_direct_gap_eV": 4.89, "magnetic_order": "none"}, "structure": {"cell": {"a": 10.009, "b": 18.238, "c": 5.342, "beta": 104.3}, "sites": [["Ca", "4g", 0, 0.2783, 0], ["Mg", "2c", 0, 0, 0.5], ["Mg", "4g", 0, 0.0881, 0], ["Mg", "4h", 0, 0.1778, 0.5], ["H", "4i", 0.2073, 0, 0.2635], ["Si", "8j", 0.2132, 0.3288, 0.6993], ["Si", "8j", 0.2234, 0.4158, 0.2077], ["O", "4i", 0.1076, 0, 0.2137], ["O", "4i", 0.3326, 0, 0.788], ["O", "8j", 0.1097, 0.0868, 0.7161], ["O", "8j", 0.1185, 0.1726, 0.2227], ["O", "8j", 0.1326, 0.2532, 0.708], ["O", "8j", 0.1569, 0.3666, 0.4063], ["O", "8j", 0.159, 0.3813, 0.9169]], "relaxed_in": "PBE", "starting_structure": "a measured one from the Crystallography Open Database", "before_relaxation": {"space_group": "C2/m", "cell": {"a": 9.836, "b": 18.045, "c": 5.275, "beta": 104.75}, "sites": [["Ca", "4g", 0, 0.278, 0], ["Mg", "2c", 0, 0, 0.5], ["Mg", "4g", 0, 0.0878, 0], ["Mg", "4h", 0, 0.1765, 0.5], ["H", "4i", 0.196, 0, 0.264], ["Si", "8j", 0.2116, 0.3289, 0.6953], ["Si", "8j", 0.2194, 0.4161, 0.2028], ["O", "4i", 0.1085, 0, 0.2155], ["O", "4i", 0.3377, 0, 0.7928], ["O", "8j", 0.1119, 0.0857, 0.718], ["O", "8j", 0.1187, 0.1709, 0.2244], ["O", "8j", 0.1351, 0.2519, 0.7069], ["O", "8j", 0.1534, 0.3656, 0.3995], ["O", "8j", 0.156, 0.3812, 0.9109]]}}, "measured": ["Measured at an unlisted temperature: a = 9.836 Å, b = 18.045 Å, c = 5.275 Å and β = 104.75° (Merli et al., American Mineralogist 85, 532, 2000; COD 9002334). The relaxed volume is 4.4% larger. In the measured cell, the relaxed fractional coordinates put every atom but H within 0.05 Å of its measured place, and every H within 0.12 Å. A measured place of H is often rough, above all where it was found with X-rays, which hardly see H and put it too near the atom that it is bonded to."], "notes_on_the_results": {"notes": ["Relaxed Ca₂Mg₅Si₈O₂₂(OH)₂: space group C2/m, 41 atoms in the primitive cell, 11.52 Å³ per atom, 2.86 g/cm³", "Neighbours: Ca has 8 O at 2.33 to 2.84 Å. Mg1, Mg2 and Mg3 have 6 O at 2.04 to 2.16 Å [MgO₆ octahedron, angles 80 to 98°]. H has 1 O at 0.97 Å, and faces 1 O at 2.77 Å (O–H···O 117°, beyond van der Waals contact). Si1 and Si2 have 4 O at 1.60 to 1.69 Å [SiO₄ tetrahedron, angles 103 to 118°]. O1 has 1 H at 0.97 Å and 3 Mg (1 at 2.08 and 2 at 2.11 Å). O2 has 2 Si at 1.64 Å (139° apart). O3 has 1 Si at 1.62 Å and 3 Mg (1 at 2.08, 1 at 2.10 and 1 at 2.16 Å). O4 has 1 Si at 1.63 Å, 2 Mg at 2.12 Å and 1 Ca at 2.42 Å. O5 has 1 Si at 1.60 Å, 1 Mg at 2.04 Å and 1 Ca at 2.33 Å. O6 and O7 have 2 Si at 1.65 to 1.69 Å (137 to 138° apart) and 1 Ca at 2.57 to 2.84 Å. The shortest Si–Si distance is 3.07 Å, Ca–Si 3.11 Å, Mg–Mg 3.12 Å, Mg–Si 3.21 Å and Ca–Mg 3.24 Å.", "Formation energy: −2.738 eV per atom, from fcc Ca (space group Fm-3m), hcp Mg (space group P6_3/mmc), H₂ molecules, Si (space group Fd-3m) and O₂ molecules.", "Magnetism: no moments survive from a start with parallel spins.", "Band gap (PBE): 4.89 eV, direct, at Γ."]}, "run_times": {"this_calculation": ["The learned potential PET-MAD, first guess at the structure, which DFT may not use (41 atoms): 13 s on 4 vCPUs (AMD EPYC).", "PBE single point, 2 runs (41 atoms): 12 s (24 k-points, spin-polarised) and 17 s (105 k-points) on 16 vCPUs (Intel Xeon).", "PBE relaxation (41 atoms, 24 k-points, 7 steps): 12 s on 16 vCPUs (Intel Xeon).", "PBE single point with band energies (41 atoms, 20 k-points, bands at 56 k-points): 14 s on 16 vCPUs (AMD EPYC).", "PBE single point with band energies (41 atoms, 20 k-points, bands at 6 k-points): 27 s on 4 vCPUs (Intel Xeon).", "Together these used 17 vCPU-minutes."]}}